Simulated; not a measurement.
{"formula": "MgTiRhAl", "space_group": "F-43m", "property": "Pockels effect", "method": {"name": "r²SCAN perturbation theory for χ⁽²⁾, the Raman tensors, the Born charges and the vibrations at Γ, in a clamped cell at 0 K and at low optical frequency", "program": "The DFT code, with our own scripts for combining those by Veithen, Gonze and Ghosez's formula", "known_error": "In our tests on three crystals whose gaps in r²SCAN are under 1.5 eV, CdSe's r was 0.9 times the measured one, GaAs's 1.4 times, and CuCl's had the wrong sign."}, "notes": ["r is in Voigt's notation, with x, y and z along a, b and c. Symmetry gives the entries that aren't listed, and all change sign in the inverted crystal.", "Each largest value is over all polarisations of the light and directions of the field. The field's sense, which isn't given, is the one that makes r positive, and its parts' signs follow that.", "A field E changes the refractive index n by −n³rE/2.", "A direction in square brackets is a lattice vector's.", "The remaining notes are on the crystal's structure and ground state.", "In an intermetallic compound, boride, carbide or silicide of a transition metal, the gap in r²SCAN can be too wide as well as too narrow."], "structure": {"cell": {"a": 6.227}, "sites": [["Mg", "4a", 0, 0, 0], ["Ti", "4c", 0.25, 0.25, 0.25], ["Rh", "4b", 0.5, 0.5, 0.5], ["Al", "4d", 0.75, 0.75, 0.75]], "relaxed_in": "r²SCAN", "starting_structure": "a calculated one from the Open Quantum Materials Database"}, "values": {"largest_r_pm_per_V": 0.8, "largest_n3r_pm_per_V": 79.7, "largest_n3r_over_the_permittivity_along_the_field_pm_per_V": 2.0, "of_the_largest_r": {"light_polarised": "along [111]", "field": "along [111]", "electrons_part_pm_per_V": 0.54, "ions_part_pm_per_V": 0.26, "clamped_permittivity_along_the_field": 39.8, "vibrations_that_give_most": [{"frequency_cm-1": 181, "part_pm_per_V": 0.3, "kinetic_energy": "48% on Rh, 23% on Mg and 20% on Ti"}, {"frequency_cm-1": 272, "part_pm_per_V": -0.05, "kinetic_energy": "50% on Al and 46% on Ti"}]}, "r_pm_per_V": {"r41": -0.69}, "electrons_parts_pm_per_V": {"r41": -0.47}, "ions_parts_pm_per_V": {"r41": -0.22}, "refractive_index": 4.641}, "ground_state": {"method": "r²SCAN", "program": "dft", "energy_above_hull_meV_per_atom": 66, "magnetic_order": "none"}, "notes_on_the_results": {"notes": ["The electrons' response keeps r²SCAN's own gap, which is about 1.0 eV on its k-mesh, though a mesh can miss the band edges. The cell is clamped, as above its acoustic resonances, so the part that a piezoelectric strain adds is left out.", "The product n³r is largest for about the same light and field as r.", "The ratio of n³r to the clamped permittivity along the field is largest for about the same light and field as r."]}, "run_times": {"this_property": ["r²SCAN DFPT Raman tensors and χ⁽²⁾ with their ground state (4 atoms, 5×5×5 k-mesh, 8×8×8 k-mesh for the density and further k-points of its own for the field's response): 13 s on 16 vCPUs (Intel Xeon).", "r²SCAN DFPT Γ-point phonons, permittivity and Born charges with their ground state (4 atoms, 7×7×7 k-mesh, further k-points of its own for the field's response): 10 s on 4 vCPUs (AMD EPYC).", "Together these used 4.1 vCPU-minutes."]}}